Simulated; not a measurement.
{"material": "amorphous Al₀.₅Ga₀.₅O₁.₀₉N₀.₂₇ on Ge", "family": "amorphous insulators on silicon, germanium and other cubic channels", "design": {"channel": "Ge", "host": "Al", "guest": "Ga", "share": 0.5, "nitrogen": 0.2}, "what": "one periodic stack of amorphous Al₀.₅Ga₀.₅O₁.₀₉N₀.₂₇ and Ge(001), with two interfaces", "formula": "Al34Ga34Ge88N22O85", "method": "A stack is periodic, with two abrupt interfaces on Ge(001), and has no native oxide, interlayer, hydrogen or fixed charge. The insulator has just enough extra anions to take the electrons of the faces' cut bonds. The insulator was melted and quenched between the faces by the learned potential PET-MAD, with every mass set to 25 u, under restraints that keep the channel whole, its back bonds free of anions, the anions apart and the film unpolarised. Then r²SCAN relaxed it for up to about eight steps at one k-point, with the channel's inner planes held, and lined up the two sides by the potentials at their atoms. The insulator's edges are medians over 6 cells of the glass alone, which PET-MAD quenched and r²SCAN relaxed. They are from PBE0 with 1/ε∞ of exact exchange, in one snapshot of PET-MAD's zero-point and 300 K vibrations. The channel's edges are HSE06's at r²SCAN's lattice, with the valence edge raised as spin–orbit coupling raises r²SCAN's. The code is our DFT code, but for the channel's lattice and spin–orbit shift and the glass's ε∞, which are VASP's.", "check_against_measurements": {"summary": "This method failed its check, against internal photoemission from one group on 12 channels and photoemission from seven groups on silicon. Between channels, a change in the insulator's conduction edge over the channel's valence edge was 0.68 eV off (root mean square), where 0.5 was allowed and predicting no change gives 0.70. A change of insulator was 0.69 eV off for electrons, against 0.64, and 0.87 for holes, against 0.92. Without silica, both were about twice as far off as predicting no change. Against internal photoemission, the conduction edges of insulators other than silica lay 0.5 eV too low on silicon, on average, and 0.5 eV too high on germanium. Barriers for holes were 0.7 eV too high on average, and Al₂O₃'s and HfO₂'s on silicon 0.9 to 2.3 eV too high. Nine of the alloy channels weren't compared, SiGe among them. The channel's gap, which the barrier for electrons subtracts, is unchecked, as are the density, the permittivity and the bonds.", "properties": {}}, "caveats": ["The potential feels no long-range field, and it sets where the ions near the interface end up, and so the interface's dipole. Melting eight pairs again in r²SCAN moved their mean barriers by up to 0.7 eV, and the standard errors leave that out.", "A stack has a gap if r²SCAN gives it over 0.3 eV at its one k-point. The others are averaged in, and the mean is unsound if they are the majority.", "By our own rule, a cell is partly crystallised if its cations' strongest Bragg peak is over half a perfect crystal's. Glassy ones have 0.15 to 0.4 of it, and some lie between.", "The hybrid's gaps of these glasses can miss those of real films by about 2 eV either way. Silica's is 9.9 eV against a measured 8.9 (Afanas'ev and Stesmans, 2000)."], "against_photoemission": "This very pair wasn't compared. In the check's Al₂O₃ on Ge, the insulator's conduction edge over the channel's valence edge is 0.58 eV above one group's measured value, and the barrier for holes is 0.48 eV above what follows from that group's gap of the insulator. Nitrogen moves the valence edge, and this design may miss by another amount.", "this_stack": {"electron_barrier_ev": 1.076, "hole_barrier_ev": 3.165, "r2scan_gap_at_one_k_point_ev": 0.581}, "mean_of_all_stacks": {"electron_barrier_ev": 0.91, "hole_barrier_ev": 3.332, "percent_with_a_gap": 70.0}, "partly_crystallised": false, "strongest_bragg_peak_of_the_cations": 0.198, "mean_atom_of_the_channel_faces": {"bonds_to_insulator_anions": 2.0, "bonds_to_insulator_cations": 0.062, "bonds_along_the_face": 0.0, "share_with_under_four_bonds": 0.0}, "largest_force_left_ev_angstrom": 0.085, "quench_ps": 14.1, "structure_from_learned_potential": {"lattice_angstrom": [[11.361, 0.0, 0.0], [0.0, 11.361, 0.0], [0.0, 0.0, 33.349]], "sites_fractional": [["Ge", 0.9811, 0.9974, 0.4186], ["Ge", 0.3113, 0.3015, 0.4422], ["Ge", 0.9643, 0.4422, 0.4267], ["Ge", 0.2652, 0.7872, 0.4293], ["Ge", 0.5346, 0.0425, 0.4308], ["Ge", 0.7482, 0.2384, 0.4106], ["Ge", 0.5238, 0.5003, 0.4259], ["Ge", 0.779, 0.7793, 0.4263], ["Ge", 0.143, 0.368, 0.3904], ["Ge", 0.3812, 0.146, 0.3901], ["Ge", 0.1314, 0.8837, 0.3824], ["Ge", 0.3822, 0.6348, 0.3894], ["Ge", 0.6267, 0.3819, 0.3772], ["Ge", 0.8776, 0.1198, 0.3716], ["Ge", 0.625, 0.8816, 0.3865], ["Ge", 0.8766, 0.6173, 0.3874], ["Ge", 0.0127, 0.2571, 0.3408], ["Ge", 0.2578, 0.0115, 0.343], ["Ge", 0.0034, 0.7482, 0.3432], ["Ge", 0.2529, 0.5064, 0.3451], ["Ge", 0.5001, 0.2511, 0.3401], ["Ge", 0.7436, 0.993, 0.338], ["Ge", 0.5, 0.7538, 0.3431], ["Ge", 0.755, 0.5078, 0.3395], ["Ge", 0.125, 0.125, 0.2981], ["Ge", 0.375, 0.375, 0.2981], ["Ge", 0.125, 0.625, 0.2981], ["Ge", 0.375, 0.875, 0.2981], ["Ge", 0.625, 0.125, 0.2981], ["Ge", 0.875, 0.375, 0.2981], ["Ge", 0.625, 0.625, 0.2981], ["Ge", 0.875, 0.875, 0.2981], ["Ge", 0.0, 0.0, 0.2555], ["Ge", 0.25, 0.25, 0.2555], ["Ge", 0.0, 0.5, 0.2555], ["Ge", 0.25, 0.75, 0.2555], ["Ge", 0.5, 0.0, 0.2555], ["Ge", 0.75, 0.25, 0.2555], ["Ge", 0.5, 0.5, 0.2555], ["Ge", 0.75, 0.75, 0.2555], ["Ge", 0.125, 0.375, 0.2129], ["Ge", 0.375, 0.125, 0.2129], ["Ge", 0.125, 0.875, 0.2129], ["Ge", 0.375, 0.625, 0.2129], ["Ge", 0.625, 0.375, 0.2129], ["Ge", 0.875, 0.125, 0.2129], ["Ge", 0.625, 0.875, 0.2129], ["Ge", 0.875, 0.625, 0.2129], ["Ge", 0.0, 0.25, 0.1703], ["Ge", 0.25, 0.0, 0.1703], ["Ge", 0.0, 0.75, 0.1703], ["Ge", 0.25, 0.5, 0.1703], ["Ge", 0.5, 0.25, 0.1703], ["Ge", 0.75, 0.0, 0.1703], ["Ge", 0.5, 0.75, 0.1703], ["Ge", 0.75, 0.5, 0.1703], ["Ge", 0.125, 0.125, 0.1277], ["Ge", 0.375, 0.375, 0.1277], ["Ge", 0.125, 0.625, 0.1277], ["Ge", 0.375, 0.875, 0.1277], ["Ge", 0.625, 0.125, 0.1277], ["Ge", 0.875, 0.375, 0.1277], ["Ge", 0.625, 0.625, 0.1277], ["Ge", 0.875, 0.875, 0.1277], ["Ge", 0.9939, 0.0089, 0.0857], ["Ge", 0.2512, 0.2468, 0.0838], ["Ge", 0.9906, 0.5075, 0.0885], ["Ge", 0.2592, 0.7494, 0.0844], ["Ge", 0.5049, 0.9973, 0.0784], ["Ge", 0.7493, 0.2453, 0.0844], ["Ge", 0.4958, 0.5031, 0.0846], ["Ge", 0.7411, 0.7591, 0.0841], ["Ge", 0.1116, 0.3796, 0.0491], ["Ge", 0.3732, 0.1252, 0.0368], ["Ge", 0.1306, 0.8866, 0.05], ["Ge", 0.3789, 0.6237, 0.0368], ["Ge", 0.6175, 0.3697, 0.0459], ["Ge", 0.8681, 0.1223, 0.0376], ["Ge", 0.6405, 0.8694, 0.0283], ["Ge", 0.8721, 0.6364, 0.0463], ["Ge", 0.9712, 0.2857, 0.002], ["Ge", 0.2202, 0.0151, 0.9986], ["Ge", 0.0128, 0.7585, 0.0096], ["Ge", 0.1986, 0.5331, 0.0089], ["Ge", 0.4861, 0.2713, 0.997], ["Ge", 0.8155, 0.9636, 0.9859], ["Ge", 0.5398, 0.6957, 0.9855], ["Ge", 0.7499, 0.4972, 0.0097], ["Al", 0.1801, 0.1932, 0.6293], ["O", 0.1822, 0.27, 0.9005], ["N", 0.8789, 0.8976, 0.4424], ["Ga", 0.6832, 0.6229, 0.5016], ["O", 0.323, 0.9399, 0.8182], ["Al", 0.9899, 0.607, 0.8083], ["Al", 0.7339, 0.6156, 0.8292], ["Al", 0.208, 0.3081, 0.7054], ["Al", 0.712, 0.3374, 0.8613], ["O", 0.0238, 0.1014, 0.4578], ["Al", 0.0139, 0.6971, 0.7231], ["O", 0.0625, 0.2964, 0.6271], ["O", 0.2882, 0.9147, 0.6838], ["N", 0.2836, 0.1842, 0.6776], ["Al", 0.804, 0.3758, 0.7847], ["Ga", 0.0663, 0.4414, 0.7442], ["Al", 0.9116, 0.4643, 0.5195], ["O", 0.6649, 0.7034, 0.5971], ["O", 0.1771, 0.7487, 0.4702], ["O", 0.9489, 0.7244, 0.7725], ["O", 0.778, 0.2533, 0.8201], ["O", 0.319, 0.6501, 0.6799], ["O", 0.7236, 0.4516, 0.7436], ["O", 0.0529, 0.0459, 0.9077], ["Ga", 0.1023, 0.7722, 0.8559], ["Ga", 0.8026, 0.5977, 0.7415], ["Al", 0.3746, 0.9383, 0.4995], ["O", 0.5305, 0.8075, 0.8044], ["O", 0.67, 0.4118, 0.5827], ["Ga", 0.9944, 0.051, 0.8549], ["N", 0.471, 0.5274, 0.6176], ["Al", 0.9171, 0.809, 0.6499], ["Ga", 0.5325, 0.2807, 0.9125], ["Ga", 0.0408, 0.9635, 0.7347], ["Ga", 0.1303, 0.8322, 0.5142], ["O", 0.8266, 0.3301, 0.5145], ["O", 0.5251, 0.6837, 0.931], ["N", 0.1512, 0.0406, 0.6166], ["Al", 0.8174, 0.0221, 0.6757], ["O", 0.6346, 0.1608, 0.559], ["Ga", 0.1217, 0.1815, 0.779], ["O", 0.892, 0.1597, 0.6703], ["O", 0.882, 0.2474, 0.5864], ["O", 0.0405, 0.1752, 0.826], ["O", 0.4447, 0.3475, 0.5474], ["O", 0.7327, 0.7677, 0.4783], ["O", 0.634, 0.1977, 0.8793], ["O", 0.7375, 0.4595, 0.827], ["O", 0.182, 0.5735, 0.6097], ["Ga", 0.8982, 0.8664, 0.7977], ["O", 0.4216, 0.8428, 0.5366], ["Al", 0.5203, 0.3889, 0.5923], ["N", 0.2593, 0.2348, 0.4876], ["Al", 0.3738, 0.8022, 0.8078], ["Al", 0.9041, 0.6502, 0.9013], ["Al", 0.0435, 0.2798, 0.5699], ["Ga", 0.9259, 0.5346, 0.6699], ["Ga", 0.5567, 0.7337, 0.7529], ["O", 0.2627, 0.3945, 0.6636], ["N", 0.1105, 0.6511, 0.9857], ["Ga", 0.6299, 0.9224, 0.8216], ["Ga", 0.801, 0.1221, 0.7865], ["O", 0.7009, 0.6652, 0.7787], ["Al", 0.9438, 0.7169, 0.5513], ["O", 0.716, 0.9175, 0.5418], ["Al", 0.9024, 0.204, 0.488], ["N", 0.8288, 0.5969, 0.5367], ["O", 0.0218, 0.8983, 0.836], ["N", 0.0686, 0.274, 0.732], ["Ga", 0.6953, 0.8692, 0.5953], ["O", 0.6448, 0.5699, 0.9759], ["Ga", 0.2029, 0.543, 0.6639], ["N", 0.211, 0.9877, 0.5178], ["O", 0.7982, 0.5385, 0.9186], ["Al", 0.766, 0.1471, 0.9019], ["O", 0.855, 0.4032, 0.9836], ["Al", 0.2249, 0.067, 0.5689], ["O", 0.5692, 0.2027, 0.9593], ["Al", 0.1665, 0.7252, 0.6006], ["O", 0.5808, 0.8524, 0.7195], ["Ga", 0.2803, 0.7735, 0.7153], ["Ga", 0.5208, 0.1114, 0.5959], ["O", 0.2217, 0.9243, 0.956], ["O", 0.8236, 0.2963, 0.8998], ["N", 0.8725, 0.6789, 0.6933], ["O", 0.5959, 0.8995, 0.877], ["O", 0.6855, 0.0663, 0.6967], ["O", 0.2874, 0.8262, 0.607], ["Ga", 0.4628, 0.5626, 0.6718], ["Al", 0.4109, 0.8968, 0.5839], ["O", 0.0334, 0.4338, 0.5532], ["O", 0.8303, 0.0444, 0.8665], ["O", 0.9913, 0.2811, 0.9488], ["O", 0.8001, 0.9151, 0.6344], ["Ga", 0.5286, 0.6273, 0.5791], ["Al", 0.1284, 0.5936, 0.9323], ["O", 0.368, 0.7439, 0.759], ["O", 0.0247, 0.2007, 0.5223], ["O", 0.1402, 0.1414, 0.9815], ["Al", 0.1518, 0.5368, 0.5568], ["O", 0.3758, 0.7093, 0.8515], ["N", 0.2837, 0.2067, 0.8054], ["Ga", 0.3401, 0.3591, 0.7858], ["N", 0.4197, 0.417, 0.4582], ["Ga", 0.0708, 0.8923, 0.9357], ["Ga", 0.2632, 0.5767, 0.8505], ["Al", 0.7901, 0.5969, 0.5923], ["Ga", 0.4036, 0.2947, 0.6651], ["O", 0.6329, 0.6409, 0.8679], ["N", 0.1819, 0.047, 0.7489], ["N", 0.9355, 0.4886, 0.7749], ["Ga", 0.5859, 0.0048, 0.7329], ["O", 0.9857, 0.4914, 0.4751], ["N", 0.535, 0.5976, 0.526], ["N", 0.9085, 0.0034, 0.7684], ["O", 0.0826, 0.7961, 0.6392], ["N", 0.9535, 0.8814, 0.978], ["Al", 0.9185, 0.2505, 0.7123], ["O", 0.491, 0.4015, 0.692], ["Al", 0.8954, 0.4109, 0.9283], ["N", 0.2084, 0.2313, 0.5732], ["Al", 0.2978, 0.0516, 0.709], ["Al", 0.6451, 0.5616, 0.9162], ["O", 0.8878, 0.381, 0.6854], ["N", 0.0761, 0.5544, 0.6998], ["Ga", 0.2946, 0.3926, 0.9277], ["O", 0.6494, 0.0416, 0.7856], ["Ga", 0.5646, 0.4506, 0.7397], ["N", 0.1078, 0.6969, 0.5506], ["Al", 0.2931, 0.311, 0.5362], ["O", 0.2448, 0.4113, 0.7444], ["O", 0.1216, 0.8055, 0.7262], ["O", 0.4143, 0.378, 0.9667], ["N", 0.0689, 0.7436, 0.9087], ["O", 0.9608, 0.8514, 0.5251], ["Ga", 0.7459, 0.2887, 0.5604], ["O", 0.8042, 0.0826, 0.498], ["O", 0.0034, 0.5198, 0.9131], ["O", 0.4972, 0.2543, 0.6217], ["O", 0.9439, 0.9272, 0.6889], ["Al", 0.192, 0.9119, 0.6416], ["O", 0.5142, 0.0258, 0.4872], ["O", 0.6105, 0.4181, 0.8982], ["Ga", 0.6527, 0.054, 0.5173], ["Ga", 0.5179, 0.7507, 0.8782], ["O", 0.8216, 0.246, 0.7509], ["O", 0.4912, 0.3991, 0.783], ["O", 0.4211, 0.0542, 0.7427], ["O", 0.8692, 0.4927, 0.6206], ["O", 0.8152, 0.7724, 0.9154], ["O", 0.8859, 0.6398, 0.8465], ["O", 0.8907, 0.7238, 0.602], ["O", 0.8736, 0.2979, 0.4413], ["O", 0.381, 0.0507, 0.5767], ["O", 0.55, 0.9453, 0.6062], ["O", 0.2682, 0.4704, 0.5312], ["O", 0.3896, 0.3053, 0.8894], ["O", 0.6511, 0.5501, 0.4521], ["Al", 0.0994, 0.179, 0.9319], ["Al", 0.269, 0.2792, 0.8562], ["Ga", 0.9018, 0.3034, 0.6369], ["O", 0.6474, 0.1548, 0.4412], ["Ga", 0.4294, 0.4826, 0.5106], ["Ga", 0.8339, 0.9086, 0.4975], ["O", 0.2603, 0.5467, 0.9045], ["O", 0.3648, 0.8945, 0.449], ["O", 0.7717, 0.0266, 0.9382], ["O", 0.183, 0.4515, 0.9634], ["Al", 0.1394, 0.1259, 0.4939], ["N", 0.1411, 0.6498, 0.8223], ["Al", 0.3172, 0.0559, 0.7858], ["O", 0.2707, 0.4234, 0.8323], ["O", 0.5453, 0.6038, 0.7178], ["O", 0.7709, 0.8426, 0.8307], ["Ga", 0.7673, 0.8966, 0.8885]]}, "structure_after_r2scan": {"lattice_angstrom": [[11.361, 0.0, 0.0], [0.0, 11.361, 0.0], [0.0, 0.0, 33.349]], "sites_fractional": [["Ge", 0.9777, 0.9911, 0.4174], ["Ge", 0.306, 0.2936, 0.4405], ["Ge", 0.9631, 0.4387, 0.4267], ["Ge", 0.2618, 0.7815, 0.4276], ["Ge", 0.5361, 0.0381, 0.4292], ["Ge", 0.7465, 0.2358, 0.41], ["Ge", 0.5175, 0.4944, 0.425], ["Ge", 0.778, 0.7725, 0.4251], ["Ge", 0.1402, 0.3661, 0.3908], ["Ge", 0.3825, 0.1422, 0.3901], ["Ge", 0.1296, 0.8809, 0.3817], ["Ge", 0.381, 0.632, 0.389], ["Ge", 0.6245, 0.3791, 0.3771], ["Ge", 0.8765, 0.1175, 0.3715], ["Ge", 0.6264, 0.8769, 0.3863], ["Ge", 0.8736, 0.6108, 0.3873], ["Ge", 0.0112, 0.2558, 0.3404], ["Ge", 0.2568, 0.01, 0.3424], ["Ge", 0.001, 0.7455, 0.3426], ["Ge", 0.2509, 0.504, 0.3445], ["Ge", 0.4989, 0.2479, 0.3395], ["Ge", 0.7422, 0.9916, 0.3375], ["Ge", 0.4988, 0.7526, 0.3424], ["Ge", 0.7524, 0.5049, 0.3388], ["Ge", 0.125, 0.125, 0.2981], ["Ge", 0.375, 0.375, 0.2981], ["Ge", 0.125, 0.625, 0.2981], ["Ge", 0.375, 0.875, 0.2981], ["Ge", 0.625, 0.125, 0.2981], ["Ge", 0.875, 0.375, 0.2981], ["Ge", 0.625, 0.625, 0.2981], ["Ge", 0.875, 0.875, 0.2981], ["Ge", 0.0, 0.0, 0.2555], ["Ge", 0.25, 0.25, 0.2555], ["Ge", 0.0, 0.5, 0.2555], ["Ge", 0.25, 0.75, 0.2555], ["Ge", 0.5, 0.0, 0.2555], ["Ge", 0.75, 0.25, 0.2555], ["Ge", 0.5, 0.5, 0.2555], ["Ge", 0.75, 0.75, 0.2555], ["Ge", 0.125, 0.375, 0.2129], ["Ge", 0.375, 0.125, 0.2129], ["Ge", 0.125, 0.875, 0.2129], ["Ge", 0.375, 0.625, 0.2129], ["Ge", 0.625, 0.375, 0.2129], ["Ge", 0.875, 0.125, 0.2129], ["Ge", 0.625, 0.875, 0.2129], ["Ge", 0.875, 0.625, 0.2129], ["Ge", 0.0, 0.25, 0.1703], ["Ge", 0.25, 0.0, 0.1703], ["Ge", 0.0, 0.75, 0.1703], ["Ge", 0.25, 0.5, 0.1703], ["Ge", 0.5, 0.25, 0.1703], ["Ge", 0.75, 0.0, 0.1703], ["Ge", 0.5, 0.75, 0.1703], ["Ge", 0.75, 0.5, 0.1703], ["Ge", 0.125, 0.125, 0.1277], ["Ge", 0.375, 0.375, 0.1277], ["Ge", 0.125, 0.625, 0.1277], ["Ge", 0.375, 0.875, 0.1277], ["Ge", 0.625, 0.125, 0.1277], ["Ge", 0.875, 0.375, 0.1277], ["Ge", 0.625, 0.625, 0.1277], ["Ge", 0.875, 0.875, 0.1277], ["Ge", 0.9961, 0.0063, 0.0859], ["Ge", 0.2518, 0.2438, 0.0842], ["Ge", 0.9939, 0.5033, 0.0885], ["Ge", 0.2618, 0.7478, 0.0845], ["Ge", 0.5056, 0.995, 0.0788], ["Ge", 0.7503, 0.2424, 0.0846], ["Ge", 0.4978, 0.5011, 0.085], ["Ge", 0.7436, 0.7549, 0.0843], ["Ge", 0.1136, 0.3745, 0.0485], ["Ge", 0.3715, 0.1197, 0.0369], ["Ge", 0.1295, 0.8803, 0.05], ["Ge", 0.3784, 0.6172, 0.0364], ["Ge", 0.6177, 0.3662, 0.0462], ["Ge", 0.8699, 0.1187, 0.0376], ["Ge", 0.6426, 0.8648, 0.0282], ["Ge", 0.8743, 0.6315, 0.0464], ["Ge", 0.9714, 0.2818, 0.0024], ["Ge", 0.2168, 0.0085, 0.9986], ["Ge", 0.0129, 0.7531, 0.0097], ["Ge", 0.1977, 0.529, 0.0089], ["Ge", 0.4859, 0.2665, 0.9986], ["Ge", 0.8164, 0.9588, 0.9867], ["Ge", 0.5413, 0.6877, 0.9862], ["Ge", 0.7512, 0.4924, 0.0107], ["Al", 0.1786, 0.181, 0.6284], ["O", 0.1757, 0.2606, 0.8997], ["N", 0.8783, 0.889, 0.4415], ["Ga", 0.6781, 0.6165, 0.5004], ["O", 0.3155, 0.9242, 0.8183], ["Al", 0.9874, 0.5931, 0.8082], ["Al", 0.731, 0.604, 0.8296], ["Al", 0.2045, 0.2935, 0.7049], ["Al", 0.708, 0.3261, 0.8618], ["O", 0.0189, 0.0933, 0.4573], ["Al", 0.0105, 0.6816, 0.7225], ["O", 0.058, 0.2801, 0.6266], ["O", 0.2848, 0.8999, 0.6839], ["N", 0.2814, 0.1696, 0.6779], ["Al", 0.7992, 0.3619, 0.785], ["Ga", 0.0624, 0.4273, 0.7438], ["Al", 0.9064, 0.455, 0.5193], ["O", 0.6614, 0.6918, 0.5973], ["O", 0.1747, 0.74, 0.4687], ["O", 0.9457, 0.7094, 0.7721], ["O", 0.7703, 0.2408, 0.8202], ["O", 0.3156, 0.6353, 0.6797], ["O", 0.7204, 0.4374, 0.7434], ["O", 0.0501, 0.0367, 0.9071], ["Ga", 0.0995, 0.7609, 0.8554], ["Ga", 0.7991, 0.5843, 0.7414], ["Al", 0.3718, 0.931, 0.4976], ["O", 0.5271, 0.7955, 0.8043], ["O", 0.6639, 0.3968, 0.5821], ["Ga", 0.9898, 0.0374, 0.855], ["N", 0.4672, 0.5129, 0.6174], ["Al", 0.9153, 0.7963, 0.6493], ["Ga", 0.5307, 0.2702, 0.9139], ["Ga", 0.0372, 0.9471, 0.7348], ["Ga", 0.1281, 0.8226, 0.5127], ["O", 0.8229, 0.3206, 0.5139], ["O", 0.5232, 0.674, 0.9318], ["N", 0.1538, 0.0283, 0.6161], ["Al", 0.8119, 0.0045, 0.6768], ["O", 0.6313, 0.1483, 0.5582], ["Ga", 0.115, 0.168, 0.7787], ["O", 0.8864, 0.1423, 0.6709], ["O", 0.8776, 0.234, 0.5855], ["O", 0.0165, 0.1575, 0.8215], ["O", 0.4394, 0.3367, 0.5465], ["O", 0.7297, 0.7604, 0.4772], ["O", 0.6306, 0.1864, 0.8803], ["O", 0.7341, 0.4477, 0.8271], ["O", 0.178, 0.561, 0.6088], ["Ga", 0.8935, 0.8511, 0.7973], ["O", 0.4175, 0.833, 0.5341], ["Al", 0.515, 0.3746, 0.5914], ["N", 0.2554, 0.2249, 0.4862], ["Al", 0.3709, 0.7882, 0.808], ["Al", 0.9022, 0.638, 0.9011], ["Al", 0.0399, 0.2685, 0.5692], ["Ga", 0.9206, 0.5187, 0.669], ["Ga", 0.5523, 0.7194, 0.7531], ["O", 0.2588, 0.3799, 0.663], ["N", 0.111, 0.6462, 0.9852], ["Ga", 0.6283, 0.9081, 0.8218], ["Ga", 0.8025, 0.1088, 0.7876], ["O", 0.6975, 0.6518, 0.7787], ["Al", 0.9416, 0.7083, 0.5498], ["O", 0.7145, 0.9074, 0.5416], ["Al", 0.8997, 0.1949, 0.4869], ["N", 0.8246, 0.5894, 0.5361], ["O", 0.0181, 0.8862, 0.8349], ["N", 0.0642, 0.2601, 0.731], ["Ga", 0.6923, 0.8576, 0.5946], ["O", 0.6458, 0.5631, 0.976], ["Ga", 0.1993, 0.529, 0.6629], ["N", 0.2076, 0.9784, 0.5165], ["O", 0.7958, 0.5261, 0.9179], ["Al", 0.7631, 0.1355, 0.9022], ["O", 0.8557, 0.3981, 0.9839], ["Al", 0.2224, 0.0565, 0.5677], ["O", 0.5685, 0.1959, 0.961], ["Al", 0.1643, 0.7127, 0.5996], ["O", 0.5749, 0.8396, 0.7202], ["Ga", 0.2773, 0.7584, 0.7152], ["Ga", 0.517, 0.099, 0.5943], ["O", 0.2186, 0.9184, 0.9557], ["O", 0.8213, 0.2848, 0.8998], ["N", 0.8692, 0.6634, 0.6931], ["O", 0.5935, 0.8866, 0.8772], ["O", 0.6789, 0.0517, 0.6966], ["O", 0.2865, 0.8128, 0.6059], ["Ga", 0.4596, 0.5474, 0.6716], ["Al", 0.4079, 0.8846, 0.5816], ["O", 0.0282, 0.4228, 0.553], ["O", 0.8257, 0.0311, 0.8666], ["O", 0.9888, 0.273, 0.9491], ["O", 0.7947, 0.9008, 0.635], ["Ga", 0.5276, 0.6115, 0.5793], ["Al", 0.1261, 0.5839, 0.9326], ["O", 0.3642, 0.7285, 0.7593], ["O", 0.0211, 0.1915, 0.5216], ["O", 0.1374, 0.1346, 0.9813], ["Al", 0.1473, 0.5251, 0.5556], ["O", 0.374, 0.6961, 0.8517], ["N", 0.2736, 0.1925, 0.8066], ["Ga", 0.3357, 0.3424, 0.7858], ["N", 0.4152, 0.4087, 0.457], ["Ga", 0.0688, 0.8828, 0.9355], ["Ga", 0.2608, 0.5643, 0.8507], ["Al", 0.789, 0.5909, 0.5916], ["Ga", 0.4006, 0.2797, 0.6649], ["O", 0.6295, 0.6289, 0.868], ["N", 0.177, 0.0329, 0.7489], ["N", 0.9324, 0.4743, 0.7749], ["Ga", 0.5821, 0.9918, 0.7341], ["O", 0.9814, 0.4862, 0.4754], ["N", 0.5317, 0.5866, 0.5259], ["N", 0.8993, 0.9846, 0.7659], ["O", 0.0813, 0.7832, 0.6384], ["N", 0.9518, 0.8746, 0.9776], ["Al", 0.9131, 0.2366, 0.7122], ["O", 0.4886, 0.3865, 0.6914], ["Al", 0.8934, 0.4001, 0.9283], ["N", 0.2048, 0.2206, 0.5725], ["Al", 0.2944, 0.0367, 0.7094], ["Al", 0.643, 0.551, 0.9167], ["O", 0.8821, 0.3644, 0.6837], ["N", 0.0721, 0.5387, 0.699], ["Ga", 0.2928, 0.3843, 0.9291], ["O", 0.6488, 0.0277, 0.7861], ["Ga", 0.5614, 0.4338, 0.7393], ["N", 0.1055, 0.6859, 0.5494], ["Al", 0.2883, 0.3001, 0.5347], ["O", 0.2409, 0.3954, 0.7443], ["O", 0.1185, 0.7893, 0.7262], ["O", 0.4111, 0.3717, 0.9684], ["N", 0.0664, 0.7339, 0.9082], ["O", 0.9592, 0.8425, 0.5239], ["Ga", 0.7418, 0.2773, 0.5594], ["O", 0.801, 0.073, 0.4969], ["O", 0.0014, 0.5098, 0.9131], ["O", 0.4919, 0.24, 0.6209], ["O", 0.9421, 0.912, 0.6881], ["Al", 0.1916, 0.8984, 0.6408], ["O", 0.5134, 0.0167, 0.4854], ["O", 0.6066, 0.4077, 0.8985], ["Ga", 0.6505, 0.0428, 0.5162], ["Ga", 0.5148, 0.7382, 0.879], ["O", 0.8197, 0.2326, 0.7515], ["O", 0.4887, 0.3728, 0.7814], ["O", 0.4162, 0.0404, 0.7439], ["O", 0.8636, 0.4857, 0.6197], ["O", 0.8127, 0.759, 0.9152], ["O", 0.8835, 0.6263, 0.8461], ["O", 0.8886, 0.7173, 0.6007], ["O", 0.8735, 0.2929, 0.4408], ["O", 0.3788, 0.0391, 0.5742], ["O", 0.5459, 0.9328, 0.6049], ["O", 0.2633, 0.4597, 0.5299], ["O", 0.3862, 0.2924, 0.8917], ["O", 0.6454, 0.5417, 0.4516], ["Al", 0.0956, 0.17, 0.9318], ["Al", 0.2686, 0.2689, 0.8573], ["Ga", 0.8981, 0.2797, 0.6367], ["O", 0.6457, 0.1516, 0.4402], ["Ga", 0.4255, 0.4723, 0.5095], ["Ga", 0.8319, 0.8992, 0.4963], ["O", 0.2584, 0.5363, 0.9047], ["O", 0.3602, 0.8899, 0.4472], ["O", 0.769, 0.0172, 0.9388], ["O", 0.1797, 0.4444, 0.9638], ["Al", 0.1357, 0.1172, 0.4927], ["N", 0.138, 0.6363, 0.8225], ["Al", 0.3108, 0.0421, 0.7867], ["O", 0.2738, 0.4114, 0.8325], ["O", 0.5401, 0.5884, 0.7184], ["O", 0.768, 0.8275, 0.831], ["Ga", 0.764, 0.8846, 0.8893]]}, "definitions": "The barrier for holes is the channel's valence edge less the insulator's, and that for electrons is the insulator's conduction edge less the channel's. By our own rule, the glass's valence edge passes over one filled level for every 20 anions, which in oxides usually puts it 0.2 to 0.7 eV under the highest, and with nitrogen can put it further. Its conduction edge passes over up to as many empty levels that are spread over fewer than ten atoms.", "run_times": ["r²SCAN and HSE06 on the channel's crystal in our DFT code (8 atoms): 44 s on 16 vCPUs (Intel Xeon).", "melt, quench and vibrations of the glass with PET-MAD, 6 runs (128 atoms): 2,276 to 3,330 s each on 4 vCPUs (AMD EPYC).", "r²SCAN relaxation of the glass in our DFT code, 6 runs (128 atoms): 139 to 602 s each on 16 vCPUs (AMD EPYC, Intel Xeon).", "levels of the glass in our DFT code, once with HSE06 and twice with dielectric-dependent PBE0, 6 runs (128 atoms): 248 to 465 s each on 16 vCPUs (AMD EPYC, Intel Xeon).", "melt and quench of the insulator on the channel with PET-MAD, 10 runs (263 atoms): 758 to 1,492 s each on 16 vCPUs (AMD EPYC, Intel Xeon).", "r²SCAN relaxation of the stack in our DFT code, 10 runs (263 atoms): 304 to 744 s each on 16 vCPUs (AMD EPYC, Intel Xeon)."]}